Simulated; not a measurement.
{"formula": "Rb2ZrF6", "space_group": "P-3m1", "property": "the optical frequencies, with the atoms that move in each", "method": {"name": "lattice dynamics at Γ, starting from the crystal as relaxed in r²SCANh", "program": "our DFT code", "run_in": "r²SCANh", "as_run": ["Our DFT code calculated the vibrations at Γ by perturbation theory in r²SCANh, for the relaxed crystal."], "in_general": "The harmonic frequencies at the zone centre of the primitive cell are calculated in the ground state's own method and magnetic order, for a metal or an insulator. They leave out the longitudinal shift, anharmonicity and the rest of the zone, so they can't show that a crystal is stable. Against 15 or more crystals' measurements, r²SCAN's and HSE06's highest frequency was typically 2 or 3% off, more if soft. Our DFT code gives the force constants, or VASP the forces on displaced atoms, from which our own scripts take them. The scripts impose the crystal's symmetry and the acoustic sum rule, and find the modes."}, "notes": ["Our DFT code calculated the vibrations at Γ by perturbation theory in r²SCANh, for the relaxed crystal."], "structure": {"cell": {"a": 6.122, "c": 4.76}, "sites": [["Rb", "2d", "1/3", "2/3", 0.3044], ["Zr", "1a", 0, 0, 0], ["F", "6i", 0.1589, 0.8411, 0.7697]], "relaxed_in": "r²SCANh", "starting_structure": "a measured one from the Crystallography Open Database"}, "values": {"lowest_optical_vibration_at_Γ_in_cm⁻¹": 39, "highest_vibration_at_Γ_without_the_longitudinal_shift_in_cm⁻¹": 585}, "notes_on_the_results": {"notes": ["Optical vibrations at Γ in cm⁻¹, each with the element that has the largest share of its kinetic energy: 39 (100% F), 73 (100% Rb), 75 (×2, 89% F), 85 (×2, 89% Rb), 85 (54% Rb), 88 (×2, 53% Rb), 143 (×2, 100% F), 150 (100% F), 163 (64% F), 218 (×2, 65% F), 231 (×2, 100% F), 250 (100% F), 469 (×2, 100% F), 495 (76% F), 505 (×2, 70% F), 585 (100% F). In a polar crystal these are the transverse frequencies.", "Each element's frequency in cm⁻¹, if one of its atoms moved in every primitive cell, all in step, with the other atoms held, as a root mean square over sites and directions: Rb 75, Zr 291 and F 303. The root mean square of all the frequencies at Γ, with the three acoustic ones as zero, is 268 cm⁻¹."]}, "run_times": {"this_calculation": ["Our DFT code, r²SCANh DFPT Γ-point phonons with their ground state (9 atoms, 80 k-points): 5.2 min on 16 vCPUs (AMD EPYC)."]}}